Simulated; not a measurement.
{"material": "amorphous Sb₃₁Se₃₅Te₃₄", "nominal_atomic_percent": {"Sb": 31.0, "Se": 35.0, "Te": 34.0}, "how_its_cells_were_made": "A learned potential (a NEP) cooled 6 melts of about 100 atoms (starting temperature 1200 K) at 0.7 to 6.3 K/ps, under 0.3 GPa, and another, PET-MAD, annealed them. VASP, in r²SCAN+rVV10 without spin, then relaxed each glass's atoms and volume at 0 K. The melts were cooled under a load, which was chosen to bring six trial glasses near their measured densities. So fast a quench leaves more disorder than a real glass has, and the composition may really crystallise or unmix.", "cell": "Number 5 of 5. One cell's values scatter about the glass's.", "atoms_in_the_cell": {"Sb": 32, "Se": 36, "Te": 35}, "structure": {"method": "A learned potential's quench, last relaxed in r²SCAN+rVV10 by our DFT code.", "cubic_cell_side_angstrom": 14.976, "positions_angstrom": {"Sb": [[2.1, 14.7, 1.16], [12.92, 14.11, 3.47], [1.81, 8.34, 5.31], [12.56, 8.7, 14.84], [11.76, 8.71, 7.2], [8.87, 7.91, 9.63], [9.38, 5.07, 13.04], [11.63, 2.68, 4.11], [4.28, 10.68, 3.3], [5.97, 14.42, 9.38], [5.2, 6.62, 3.9], [0.45, 0.45, 6.48], [7.08, 14.51, 2.73], [13.22, 2.62, 0.1], [8.78, 8.64, 1.66], [8.42, 10.74, 13.21], [11.79, 12.56, 10.99], [13.92, 5.88, 3.81], [8.39, 8.04, 5.37], [14.12, 11.59, 6.27], [5.27, 2.81, 0.13], [1.98, 6.02, 10.42], [2.09, 9.76, 10.77], [2.82, 1.54, 10.0], [4.18, 1.79, 3.71], [2.2, 3.89, 6.8], [5.41, 8.0, 12.23], [9.56, 2.11, 10.75], [10.21, 4.8, 7.17], [3.28, 12.31, 13.68], [0.17, 6.38, 13.74], [9.54, 0.88, 6.92]], "Se": [[6.25, 5.32, 0.37], [6.71, 10.09, 11.33], [10.51, 6.54, 5.11], [5.24, 1.08, 11.18], [12.41, 0.65, 5.6], [3.82, 3.66, 8.95], [6.55, 2.27, 2.78], [11.45, 12.37, 5.04], [7.99, 13.58, 10.9], [3.36, 0.07, 13.9], [0.68, 12.12, 12.15], [1.79, 12.13, 0.86], [11.22, 3.89, 11.62], [14.84, 8.15, 0.86], [7.75, 3.58, 9.5], [6.68, 0.21, 5.3], [12.6, 6.64, 13.24], [0.19, 2.03, 8.82], [11.18, 2.09, 8.52], [0.02, 4.37, 11.51], [1.76, 10.16, 3.49], [0.13, 4.33, 0.43], [7.98, 2.9, 13.07], [0.2, 7.93, 10.81], [7.79, 5.91, 11.07], [14.08, 13.66, 7.83], [11.17, 7.53, 1.77], [9.14, 3.04, 5.39], [14.16, 8.22, 4.91], [7.76, 11.97, 3.71], [1.31, 4.91, 4.07], [5.68, 11.91, 0.07], [8.33, 8.28, 14.11], [3.11, 2.9, 1.61], [7.29, 1.62, 8.12], [4.19, 14.25, 2.81]], "Te": [[5.04, 9.06, 5.56], [14.38, 0.08, 14.01], [14.15, 1.86, 2.62], [4.15, 12.29, 10.61], [10.35, 4.28, 1.2], [10.77, 10.04, 11.79], [0.9, 6.13, 7.85], [9.4, 1.76, 0.45], [13.08, 4.28, 6.09], [3.22, 14.69, 7.2], [4.28, 8.04, 9.62], [9.9, 0.25, 2.81], [1.63, 13.52, 10.28], [12.32, 13.33, 14.8], [3.03, 9.17, 13.41], [13.05, 10.58, 8.87], [11.5, 6.82, 9.31], [9.73, 13.07, 9.07], [9.25, 10.08, 7.17], [14.3, 0.84, 11.05], [3.8, 11.96, 6.6], [3.84, 4.42, 13.06], [4.8, 4.6, 5.85], [0.59, 13.39, 4.26], [1.54, 10.34, 7.48], [10.45, 14.24, 12.98], [1.64, 2.63, 12.52], [9.82, 11.38, 1.42], [4.92, 8.62, 1.41], [7.94, 5.44, 2.25], [2.85, 6.74, 2.49], [7.52, 6.4, 7.52], [11.53, 10.38, 3.42], [7.17, 13.91, 14.81], [6.77, 12.72, 6.02]]}}, "density": {"method": "The volume that VASP's r²SCAN+rVV10 gave after the learned potential's quench.", "known_error": "It was about 4% under the measured density in 32 chalcogenide glasses and films.", "g_per_cm3": 5.54}, "thermal_conductivity": {"method": "Calculated by the harmonic theory of Allen and Feldman, in r²SCAN+rVV10 without spin, by our plane-wave PAW DFT code. That relaxed the cell's atoms again at its volume, to 0.003 eV/Å, and found its force constants by perturbation theory, at 300 eV and Γ. They were interpolated to 4×4×4 wavevectors. The long-ranged forces of the Born charges are left out in this cell, where the filled and empty levels at that k-point, which may be a defect's, lie within 0.5 eV, and the levels there are smeared by 0.05 eV. A mode's diffusivity sums its couplings to the others by the heat flux, and we gave that sum's delta function a Gaussian's standard deviation of 0.29 meV, which is four spacings of the lower half of the modes. The modes have Bose–Einstein statistics, and the structure is frozen at every temperature. Anharmonicity, the long free paths of sound waves, any electrons' heat and a film's interfaces are left out.", "known_error": "It usually reads low, and it failed its check on changes. For about 35 chalcogenide glasses and films at room temperature, it gave a median of about 0.75 of the measured value, and 0.6 to 1.15 for eight in ten. Most bulk selenides read about 0.7, as did Ge₂Sb₂Te₅, the best-measured film, while one laboratory's films and two Te-rich glasses mostly read high. It followed the changes among bulk Ge–Ga–Se glasses, but among like tellurides it did worse than assuming none. Other temperatures are unchecked, and many such glasses soften or crystallise below 600 K.", "at_300_k_w_per_m_k": 0.151, "along_x_y_and_z_at_300_k_w_per_m_k": [0.136, 0.164, 0.153], "by_temperature_w_per_m_k": {"100 K": 0.14, "150 K": 0.146, "200 K": 0.149, "250 K": 0.15, "300 K": 0.151, "400 K": 0.151, "500 K": 0.152, "600 K": 0.152}}, "notes_on_the_results": {"remarks": ["1 of the 6 melts showed Bragg peaks at first, and ended amorphous only when cooled again, faster.", "One melt gave no relaxation. The relaxation stalled."]}, "run_times": ["r²SCAN+rVV10 relaxation, perturbation theory and Allen–Feldman sums in our DFT code (103 atoms): 3,303 s on 16 vCPUs (AMD EPYC)."]}